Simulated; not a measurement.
{"formula": "Zn4MnSe4S", "space_group": "Imm2", "property": "dielectric response", "method": {"name": "r²SCAN finite displacements for the vibrations and the Born charges, by forces and Berry phases, and PBEsol+U (U = 3.9 eV on Mn) perturbation theory for the electronic permittivity, at 0 K, in its magnetic order and averaged over that order's domains", "program": "dft", "known_error": "In our tests on magnetic insulators, nearly all with a U, PBEsol's electronic permittivity on its own structures was typically 17% above the measured one (17 crystals, whose mean errors ran from 5 to 40%), and in CrN, where it stood in as it does here, both permittivities were about 35% above those of one measured film."}, "notes": ["The indices and the reflectance, at normal incidence, hold well below the gap and above the vibrations, and the polarisability is by Clausius and Mossotti's relation. A single permittivity is a mean over directions, and the single index and the reflectance follow from the mean electronic permittivity. The principal indices are listed lowest first, and the birefringence is their spread.", "Tensors have x along a and y in the plane of a and b, and a Born tensor is that of the atom at its site's listed position, with a row for each direction of the field. An element's sites are numbered in the structure's order.", "The listed frequencies are harmonic, at Γ and transverse, with each degenerate set given once. Stability away from Γ wasn't calculated.", "The static permittivity is for a cell that keeps its shape, so it leaves out any part from a piezoelectric strain.", "The remaining notes are on the crystal's structure and ground state.", "r²SCAN can choose the wrong magnetic order, or give one to a crystal that really has none."], "caution": "Some of these results are doubtful; see the notes after them.", "values": {"static_permittivity": 9.92, "electronic_permittivity": 6.91, "ionic_permittivity": 3.0, "refractive_index": 2.63, "principal_refractive_indices": [2.615, 2.627, 2.645], "birefringence": 0.029, "reflectance_below_the_gap": 0.202, "electronic_polarisability_Å3_per_formula_unit": 35.6, "static_permittivity_tensor": [[9.96, 0, 0], [0, 9.85, 0], [0, 0, 9.94]], "electronic_permittivity_tensor": [[6.99, 0, 0], [0, 6.84, 0], [0, 0, 6.9]], "born_charges_e": [{"site": "Zn1", "mean": 2.02, "tensor": [[2.05, 0, 0], [0, 1.98, 0], [0, -0.03, 2.03]]}, {"site": "Zn2", "mean": 2.07, "tensor": [[2.08, 0, 0], [0, 2.06, 0], [0, 0.07, 2.07]]}, {"site": "Mn", "mean": 1.9, "tensor": [[1.85, 0, 0], [0, 1.92, 0], [0, 0, 1.94]]}, {"site": "Se1", "mean": -1.97, "tensor": [[-1.97, 0, 0], [0, -1.93, 0.05], [0, 0.05, -2.01]]}, {"site": "Se2", "mean": -2.0, "tensor": [[-2.03, 0, 0], [0, -1.96, 0], [0, -0.02, -2.02]]}, {"site": "S", "mean": -2.14, "tensor": [[-2.11, 0, 0], [0, -2.22, 0], [0, 0, -2.1]]}], "infrared_active_frequencies_cm-1": [58, 74, 80, 83, 89, 95, 124, 133, 187, 188, 192, 203, 204, 206, 206, 207, 211, 219, 227, 230, 284, 295, 300], "permittivity_that_each_adds": [0.0, 0.0, 0.01, 0.0, 0.01, 0.01, 0.0, 0.01, 0.04, 0.0, 0.08, 0.14, 0.79, 0.04, 0.65, 0.33, 0.45, 0.0, 0.01, 0.0, 0.17, 0.12, 0.16], "other_optical_frequencies_cm-1": [51, 71, 204, 209], "highest_polar_longitudinal_frequency_cm-1": 313}, "structure": {"cell": {"a": 3.992, "b": 19.918, "c": 5.66}, "sites": [["Zn", "4d", 0, 0.2011, 0], ["Zn", "4d", 0, 0.4024, 0.0028], ["Mn", "2a", 0, 0, 0.0317], ["Se", "4d", 0, 0.1, 0.7536], ["Se", "4d", 0, 0.3017, 0.7516], ["S", "2b", 0, 0.5, 0.7696]], "relaxed_in": "r²SCAN", "starting_structure": "a calculated one, made by putting other elements into a structure from the Materials Project or the Crystallography Open Database and relaxing it with the learned potential PET-OMat"}, "ground_state": {"method": "r²SCAN", "program": "dft", "energy_above_hull_meV_per_atom": 13, "magnetic_order": "antiferromagnetic"}, "notes_on_the_results": {"notes": ["Those differ slightly, which adds to the error of any difference between the runs, and can by itself fail a check.", "Perturbation theory here doesn't take r²SCAN with spin, so the electronic permittivity is PBEsol+U's, on the same structure. HSE06 gave no electronic permittivity. The response to a field didn't converge with the k-points of our usual mesh, and no finer one was run. So PBEsol stood in for HSE06, with a U of 3.9 eV on Mn. In our tests PBEsol+U's value was 8 to 34% above HSE06's in seven magnets, and 81% in one with a narrow gap, so it doesn't compare well with another crystal's in HSE06.", "Of the 3.00 that the ions add to the mean permittivity, 0.79 comes from the vibration at 204 cm⁻¹ (kinetic energy 53% Zn and 46% Se), 0.65 from that at 206 cm⁻¹ (44% Se, 36% Zn and 20% Mn) and 0.45 from that at 211 cm⁻¹ (50% Se, 25% Zn and 24% Mn). The lowest vibration that adds 0.1 or more is at 203 cm⁻¹ (43% Se, 41% Zn and 14% Mn), and adds 0.14. The polar vibrations' mean frequency, weighted by what each adds and taken over inverse squares, is 214 cm⁻¹. That leaves out those under 192 cm⁻¹, which together add only 0.07.", "The lowest optical vibration's kinetic energy is 50% Se and 50% Zn, and the highest one's 70% S and 30% Mn.", "A comparison in PBEsol, with a U of 3.9 eV on Mn, on the crystal relaxed again, gave no result. One of its runs stopped before its end. That relaxation, and any run in PBEsol with phonons or Berry phases, count in this record's times, but not in its values.", "The remaining notes are on the crystal's structure and ground state.", "Without a U, the gap in r²SCAN of a compound with moments on an open d shell can be several times too narrow."]}, "run_times": {"this_property": ["r²SCAN finite-difference Γ-point phonons with their ground state (20 atoms, 36 k-points, spin-polarised): 7.5 min on 16 vCPUs (AMD EPYC).", "r²SCAN single point with Berry-phase polarisation, 31 runs (20 atoms, 100 k-points, spin-polarised): 17 s to 4.2 min each on 16 vCPUs, summing to 54 min.", "HSE06 single point (20 atoms, 15 k-points, spin-polarised): 2.0 min on 16 vCPUs (Intel Xeon).", "HSE06 DFPT permittivity and Born charges with their ground state (20 atoms, 15 k-points, spin-polarised): 35 min on 32 vCPUs (Intel Xeon).", "PBEsol+U single point (20 atoms, 24 k-points, spin-polarised): 24 s on 4 vCPUs (AMD EPYC).", "PBEsol+U single point, 2 runs (20 atoms, 100 k-points, spin-polarised): 21 to 25 s each on 16 vCPUs (AMD EPYC).", "PBEsol+U single point with band energies, 4 runs (20 atoms, 100 k-points, spin-polarised): from 17 s (bands at 16 k-points) to 50 s (bands at 57 k-points) on 16 vCPUs (AMD EPYC), summing to 2.2 min.", "PBEsol+U DFPT permittivity and Born charges with their ground state (20 atoms, 15 k-points, spin-polarised): 5.2 min on 16 vCPUs (Intel Xeon).", "PBEsol+U DFPT permittivity and Born charges with their ground state (20 atoms, 64 k-points, 128-point k-mesh for the density and further k-points of its own for the field's response, spin-polarised): 3.8 min on 32 vCPUs (Intel Xeon).", "PBEsol+U relaxation (20 atoms, 24 k-points, spin-polarised, 5 steps): 16 s on 16 vCPUs (AMD EPYC).", "PBEsol+U DFPT Γ-point phonons, permittivity and Born charges with their ground state, unfinished (20 atoms, 36 k-points, spin-polarised): 75 min on 16 vCPUs (Intel Xeon).", "Together these used 60 vCPU-hours."]}}